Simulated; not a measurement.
{"formula": "FeCl2", "space_group": "R-3m", "property": "a calculation that gave no result", "of": "the electronic and static permittivities, Born charges and optical vibrations at Γ", "method": {"name": "the dielectric response, starting from the crystal as relaxed in r²SCAN+D3", "program": "our DFT code", "in_general": "Perturbation theory gives the electronic permittivity and, except in most magnets, the Born charges. Where it can't take the ground state's functional, another stands in. Harmonic vibrations give the ions' part. Against measurements, r²SCAN's electronic permittivity was typically 5% off (HSE06's 2%), at worst 31% high or 66% low, and the top frequency 3%. Across 120 crystals, r²SCAN's static permittivity was typically 4% off below 20, and 21% above. Our DFT code gives the electrons' response and force constants. A repeat uses VASP. Our own scripts take slopes where runs give only forces or Berry phases, impose symmetry and sum rules, find the modes, and apply Gonze and Lee's formulas."}, "notes": ["Its times may leave out other runs that it had begun."], "structure": {"cell": {"a": 3.548, "c": 17.468}, "sites": [["Fe", "3a", 0, 0, 0], ["Cl", "6c", 0, 0, 0.2547]], "relaxed_in": "r²SCAN+D3", "starting_structure": "a calculated one from the Materials Project"}, "notes_on_the_results": {"notes": ["The electrons, or their response, did not reach self-consistency."]}, "run_times": {"this_calculation": ["Our DFT code, r²SCAN+D3 finite-difference Γ-point phonons with their ground state, with its SCF unconverged, 2 runs (12 atoms, 144 k-points, spin-polarised): 14 min each on 16 vCPUs (Intel Xeon)."]}}